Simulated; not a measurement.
{"material": "Pd(001) on KCl(001) (rock salt structure)", "family": "metal films on oxides and halides", "design": {"metal": "Pd(001)", "substrate": "KCl(001)"}, "interface": "Pd(001) on KCl(001) (rock salt structure)", "metal_structure": "fcc", "model": "A clean film on a clean face, at 0 K. It is strained to a common cell with at least six of its atoms to a layer, and never to a smaller one or a multiple of that, even where the two lattices match, so it usually meets the face at many different sites. The work of adhesion is the work to part them, or twice the metal's surface energy if that is less. The contact angle follows from it by the Young–Dupré equation.", "method": "r²SCAN+rVV10 with PAW at 450 eV, in the DFT code. The learned potential PET-MAD searched for the face's reconstruction and the film's placing, and DFT relaxed the lowest that it found, with the ceramic's lower half held and the film's outer layers rigid. There is no dipole correction. Each material's crystal and surface energy, and an insulator's band edges, were calculated once beforehand, and aren't among this design's timed runs.", "check_against_measurements": {"summary": "The work of adhesion was compared with published wetting, mostly read at second hand (Harding 1970, Ogino 1973, Li 1992, Gladkikh 2015, and others). Nearly all is of liquid drops, whose works were divided by 0.78, the median ratio of the liquids' measured tensions to the calculated surface energies. On 46 pairs, changes were 0.73 J/m² off, against 0.84 for predicting none, but changes of substrate alone were no better than predicting none, and Fe, Co and Ni on silica came out about 1 J/m² too low. So the least change is supported only for a change of metal. A single contact angle, fitted to all pairs, does better, at 0.60. Pairs that reacted in the laboratory were left out, though some are allowed here, such as Ti on MgO. The angle was not scored, and the height and the barrier are unchecked. Three pairs that were found later, on Y₂O₃ and BaTiO₃, were missed by 0.4 to 0.6 J/m², and leave those figures nearly as they are. Only 16 of the listed crystals were compared, so the rest are unchecked, as are films of Sb, Bi and compounds.", "properties": {"work of adhesion": {"bar": "missed, with an error in a change of 0.73 J/m² where at most 0.45 was allowed, and 73% of signs right where 80% were needed", "least_change_taken_as_resolved": "0.8 J/m²"}}, "failed": {"a work of adhesion's change between two substrates": "an error in a change of 0.68 J/m², against a bar of 0.45 and 0.60 for predicting no change"}}, "work_of_adhesion_J_per_m2": 0.6, "work_to_part_J_per_m2": 0.6, "work_to_part_before_sides_relax_J_per_m2": 0.66, "work_to_part_by_PET_MAD_J_per_m2": 0.25, "given_back_as_sides_relax_J_per_m2": {"film": 0.04, "ceramic": 0.03}, "contact_angle_degrees": 136, "metal_surface_energy_J_per_m2": 2.1, "ceramic_surface_energy_mean_of_both_faces_J_per_m2": 0.21, "first_layer_above_highest_ceramic_atom_angstrom": 2.64, "first_layer_to_nearest_ceramic_atom": {"Pd–K": {"least_angstrom": 3.02, "mean_angstrom": 3.37, "film_atoms": 13, "film_atoms_near_the_least": 7, "near_means_within_angstrom": 0.35}, "Pd–Cl": {"least_angstrom": 2.62, "mean_angstrom": 3.26, "film_atoms": 13, "film_atoms_near_the_least": 4, "near_means_within_angstrom": 0.35}}, "in_the_top_angstrom_of_a_cell_of_the_bare_face": "1 Cl and 1 K", "area_angstrom2": 97.2, "film_principal_strains": [-0.0064, -0.0064], "angle_as_laid_between_film_shortest_in_plane_bond_and_face_shortest_repeat_degrees": 29.7, "k_mesh": [3, 3, 1], "electron_barrier_with_HSE06_edges_eV": 2.78, "ceramic_HSE06_gap_on_its_mesh_eV": 6.6, "barrier_range_over_the_middle_atoms_eV": 0.27, "barrier_definition": "The bulk's HSE06 conduction edge, lined up on the electrostatic potential at the slab's middle atoms, less the slab's r²SCAN+rVV10 Fermi level. The range is the span of those atoms' line-ups. That span is between single sites of a thin, relaxed slab, and isn't the mean's error. In 173 test designs the innermost atoms alone moved the mean by at most about 0.25 eV.", "bulk_HSE06_and_r2SCAN_edges_seconds_on_16_CPUs": 6, "structure_relaxed_by_PET_MAD": {"cell_angstrom": [[4.409, 8.818, 0.0], [-8.818, 4.409, 0.0], [0.0, 0.0, 26.1]], "elements": ["K", "K", "K", "K", "K", "Cl", "Cl", "Cl", "Cl", "Cl", "K", "K", "K", "K", "K", "Cl", "Cl", "Cl", "Cl", "Cl", "K", "K", "K", "K", "K", "Cl", "Cl", "Cl", "Cl", "Cl", "Pd", "Pd", "Pd", "Pd", "Pd", "Pd", "Pd", "Pd", "Pd", "Pd", "Pd", "Pd", "Pd", "Pd", "Pd", "Pd", "Pd", "Pd", "Pd", "Pd", "Pd", "Pd", "Pd", "Pd", "Pd", "Pd", "Pd", "Pd", "Pd", "Pd", "Pd", "Pd", "Pd", "Pd", "Pd", "Pd", "Pd", "Pd", "Pd", "Pd", "Pd", "Pd", "Pd", "Pd", "Pd", "Pd", "Pd", "Pd", "Pd", "Pd", "Pd", "Pd"], "positions_angstrom": [[-2.203, 6.613, 5.518], [-2.203, 11.022, 5.518], [-6.612, 6.613, 5.518], [2.206, 6.613, 5.518], [-2.203, 2.204, 5.518], [-4.409, 4.409, 5.5], [-4.409, 8.818, 5.5], [-8.818, 4.409, 5.5], [0.0, 4.409, 5.5], [0.0, 8.818, 5.5], [-4.409, 4.409, 8.635], [-4.409, 8.818, 8.635], [0.0, 0.0, 8.635], [0.0, 4.409, 8.635], [0.0, 8.818, 8.635], [-2.204, 6.613, 8.635], [-2.204, 11.022, 8.635], [-6.613, 6.613, 8.635], [2.204, 6.613, 8.635], [-2.204, 2.204, 8.635], [-2.214, 6.576, 11.765], [-2.204, 11.014, 11.699], [-6.602, 6.657, 11.769], [2.166, 6.619, 11.777], [-2.162, 2.191, 11.757], [-4.399, 4.343, 11.922], [-4.414, 8.891, 11.937], [0.075, 0.012, 11.948], [-0.004, 4.406, 11.745], [-0.064, 8.816, 11.918], [1.582, 10.125, 14.756], [-1.816, 5.032, 14.738], [-4.199, 3.69, 14.565], [-0.79, 8.778, 14.572], [-3.166, 7.403, 14.745], [-5.541, 6.07, 14.753], [-7.925, 4.698, 14.577], [-2.159, 11.145, 14.77], [-4.526, 9.777, 14.586], [-6.909, 8.432, 14.732], [-0.46, 2.665, 14.726], [-5.9, 12.16, 14.739], [0.548, 6.392, 14.741], [-0.955, 0.796, 16.681], [0.048, 4.526, 16.695], [-2.346, 3.172, 16.676], [1.052, 8.263, 16.684], [-1.31, 6.92, 16.678], [-3.686, 5.531, 16.684], [-6.073, 4.191, 16.665], [-0.292, 10.649, 16.666], [-2.648, 9.275, 16.665], [-5.036, 7.934, 16.683], [-7.416, 6.544, 16.674], [-4.026, 11.634, 16.664], [-6.38, 10.295, 16.674], [1.572, 10.124, 18.654], [-1.819, 5.037, 18.654], [-4.193, 3.681, 18.654], [-0.802, 8.768, 18.654], [-3.176, 7.411, 18.654], [-5.55, 6.055, 18.654], [-7.924, 4.698, 18.654], [-2.158, 11.142, 18.654], [-4.532, 9.785, 18.654], [-6.906, 8.429, 18.654], [-0.463, 2.663, 18.654], [-5.889, 12.159, 18.654], [0.555, 6.394, 18.654], [-0.971, 0.798, 20.6], [0.046, 4.528, 20.6], [-2.328, 3.172, 20.6], [1.064, 8.259, 20.6], [-1.31, 6.902, 20.6], [-3.684, 5.546, 20.6], [-6.058, 4.189, 20.6], [-0.293, 10.633, 20.6], [-2.667, 9.277, 20.6], [-5.041, 7.92, 20.6], [-7.415, 6.563, 20.6], [-4.024, 11.651, 20.6], [-6.398, 10.294, 20.6]]}, "structure_relaxed_by_DFT": {"cell_angstrom": [[4.409, 8.818, 0.0], [-8.818, 4.409, 0.0], [0.0, 0.0, 26.1]], "elements": ["K", "K", "K", "K", "K", "Cl", "Cl", "Cl", "Cl", "Cl", "K", "K", "K", "K", "K", "Cl", "Cl", "Cl", "Cl", "Cl", "K", "K", "K", "K", "K", "Cl", "Cl", "Cl", "Cl", "Cl", "Pd", "Pd", "Pd", "Pd", "Pd", "Pd", "Pd", "Pd", "Pd", "Pd", "Pd", "Pd", "Pd", "Pd", "Pd", "Pd", "Pd", "Pd", "Pd", "Pd", "Pd", "Pd", "Pd", "Pd", "Pd", "Pd", "Pd", "Pd", "Pd", "Pd", "Pd", "Pd", "Pd", "Pd", "Pd", "Pd", "Pd", "Pd", "Pd", "Pd", "Pd", "Pd", "Pd", "Pd", "Pd", "Pd", "Pd", "Pd", "Pd", "Pd", "Pd", "Pd"], "positions_angstrom": [[-2.203, 6.613, 5.518], [-2.203, 11.022, 5.518], [-6.612, 6.613, 5.518], [2.206, 6.613, 5.518], [-2.203, 2.204, 5.518], [-4.409, 4.409, 5.5], [-4.409, 8.818, 5.5], [-8.818, 4.409, 5.5], [0.0, 4.409, 5.5], [0.0, 8.818, 5.5], [-4.409, 4.409, 8.635], [-4.409, 8.818, 8.635], [0.0, 0.0, 8.635], [0.0, 4.409, 8.635], [0.0, 8.818, 8.635], [-2.204, 6.613, 8.635], [-2.204, 11.022, 8.635], [-6.613, 6.613, 8.635], [2.204, 6.613, 8.635], [-2.204, 2.204, 8.635], [-2.196, 6.589, 11.793], [-2.198, 11.036, 11.733], [-6.607, 6.675, 11.802], [2.171, 6.616, 11.804], [-2.156, 2.218, 11.787], [-4.393, 4.354, 11.976], [-4.399, 8.908, 11.973], [0.078, 0.025, 12.008], [0.002, 4.415, 11.714], [-0.06, 8.831, 11.995], [1.579, 10.121, 14.726], [-1.812, 5.034, 14.699], [-4.194, 3.691, 14.5], [-0.795, 8.757, 14.504], [-3.183, 7.388, 14.717], [-5.555, 6.062, 14.725], [-7.939, 4.692, 14.514], [-2.159, 11.138, 14.752], [-4.535, 9.765, 14.52], [-6.918, 8.424, 14.691], [-0.466, 2.67, 14.685], [-5.909, 12.152, 14.709], [0.551, 6.376, 14.701], [-0.954, 0.792, 16.62], [0.044, 4.522, 16.642], [-2.354, 3.17, 16.616], [1.042, 8.256, 16.623], [-1.312, 6.921, 16.618], [-3.688, 5.521, 16.627], [-6.072, 4.187, 16.603], [-0.294, 10.64, 16.602], [-2.656, 9.268, 16.601], [-5.043, 7.934, 16.626], [-7.423, 6.536, 16.614], [-4.03, 11.634, 16.602], [-6.378, 10.288, 16.616], [1.571, 10.121, 18.574], [-1.821, 5.034, 18.574], [-4.195, 3.677, 18.574], [-0.803, 8.764, 18.574], [-3.177, 7.408, 18.574], [-5.551, 6.051, 18.574], [-7.925, 4.695, 18.574], [-2.16, 11.139, 18.574], [-4.534, 9.782, 18.574], [-6.908, 8.425, 18.574], [-0.464, 2.66, 18.574], [-5.89, 12.156, 18.574], [0.553, 6.39, 18.574], [-0.973, 0.795, 20.52], [0.045, 4.525, 20.52], [-2.329, 3.169, 20.52], [1.062, 8.256, 20.52], [-1.312, 6.899, 20.52], [-3.686, 5.543, 20.52], [-6.06, 4.186, 20.52], [-0.294, 10.63, 20.52], [-2.669, 9.273, 20.52], [-5.043, 7.917, 20.52], [-7.417, 6.56, 20.52], [-4.025, 11.647, 20.52], [-6.399, 10.291, 20.52]]}, "notes_on_the_results": {"warnings": ["The ceramic's top, from which the height is taken, is at its highest Cl, and 0.23 Å above the bare face's. Of the atoms in its outer 1 Å, 4 of 5 Cl have risen by 0.20 to 0.23 Å. The rest have kept their heights within 0.1 Å.", "The ceramic itself would cleave for less than the work of adhesion, at 0.41 J/m²."]}, "run_times": ["search of a film's placings with PET-MAD (82 atoms): 53 s on 16 vCPUs (AMD EPYC).", "r²SCAN+rVV10 relaxation of a slab, 5 runs (30 to 82 atoms): 23 to 158 s each on 16 vCPUs (AMD EPYC).", "r²SCAN+rVV10 levels of a slab (82 atoms): 75 s on 16 vCPUs (Intel Xeon)."]}